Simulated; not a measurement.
{"formula": "BaPd2As2", "space_group": "I4/mmm", "property": "relaxed structure and ground state", "method": {"name": "RPBE", "program": "dft", "in_general": "The crystal is relaxed with density functional theory in a plane-wave PAW code, using RPBE, a GGA functional, with spin. DFT starts from a learned potential's guess (PET-MAD or PET-OMat) where that lies near the starting structure, and from the starting structure too where the guess goes far. A few collinear magnetic orders are tried wherever a moment survives, and the relaxation keeps the starting symmetry unless such an order lowers it. All this is at 0 K, for perfectly ordered crystals, without zero-point energy, spin–orbit coupling, a Hubbard U or long-range dispersion forces."}, "values": {"volume_Å3_per_atom": 22.43, "density_g_per_cm3": 7.4, "formation_energy_eV_per_atom": -0.705, "band_gap_eV": 0.0, "magnetic_order": "none"}, "structure": {"cell": {"a": 4.576, "c": 10.712}, "sites": [["Ba", "2a", 0, 0, 0], ["Pd", "4d", 0, 0.5, 0.25], ["As", "4e", 0, 0, 0.3679]], "relaxed_in": "RPBE", "starting_structure": "a calculated one from the Materials Project", "before_relaxation": {"space_group": "I4/mmm", "cell": {"a": 4.531, "c": 10.696}, "sites": [["Ba", "2a", 0, 0, 0], ["Pd", "4d", 0, 0.5, 0.25], ["As", "4e", 0, 0, 0.3681]]}}, "notes_on_the_results": {"notes": ["Relaxed BaPd₂As₂: space group I4/mmm, 5 atoms in the primitive cell, 22.43 Å³ per atom, 7.40 g/cm³", "Neighbours: Ba has 8 Pd at 3.52 Å and 8 As at 3.53 Å [2 more As at 3.94 Å]. Pd has 4 As at 2.61 Å, 4 Pd at 3.24 Å and 4 Ba at 3.52 Å [PdAs₄ tetrahedron, angles 103 to 122°]. As has 4 Pd at 2.61 Å, 1 As at 2.83 Å and 4 Ba at 3.53 Å.", "Formation energy: −0.705 eV per atom, from bcc Ba (space group Im-3m), fcc Pd (space group Fm-3m, ferromagnetic in RPBE, unlike the real metal) and grey As (space group R-3m).", "Magnetism: no moments. No lower state came from starting with parallel spins.", "Band gap (RPBE): none, so it is a metal. The density of states at the Fermi level, averaged over about 0.1 eV, is 0.45 per eV per atom."]}, "run_times": {"this_calculation": ["The learned potential PET-MAD, first guess at the structure, which DFT may not use (5 atoms): 16 s on 4 vCPUs (Intel Xeon).", "RPBE single point, 5 runs (5 atoms): from 5 s (75 k-points, spin-polarised) to 13 s (864 k-points) on 4 vCPUs (Intel Xeon), summing to 44 s.", "RPBE relaxation (5 atoms, 400 k-points, 6 steps): 14 s on 4 vCPUs (Intel Xeon).", "RPBE single point with band energies (5 atoms, 400 k-points, bands at 184 k-points): 32 s on 4 vCPUs (Intel Xeon).", "Together these used 7.1 vCPU-minutes."]}}